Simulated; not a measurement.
{"series": "Ions by the loss of NH2 from AlF₃₋ₙ(NH2)ₙ, in the gas", "what_changes": "the number of F ligands that NH2 replaces, n", "about": "These values are gathered from the members' own records, and the series may have further members that aren't given here. A pair of members is compared in the methods that have both. The methods disagree on it if two put it in opposite orders, each by more than any stated margin, and it's otherwise too close to tell if one is within that margin. Signs are counted likewise. A percentage is null where the mean size is within the margin. Agreement between methods doesn't show that they're right.", "quantities": [{"quantity": "the threshold at 0 K of dissociative attachment, with the electron on what is lost, in eV", "methods_and_checks": ["A threshold is the least energy that an electron has to bring for the parts at rest, with no barrier or resonance calculated, and a negative one means that the step gives out energy. Single points in PySCF, in a triple-zeta basis with diffuse functions (quadruple zeta for CCSD(T)), on ωB97X-D3(BJ) structures, with a shared spin–orbit shift and, unless the value is vertical, zero-point energy. A member may never have been made. Each ion has the lowest form that any start reached. Other isomers weren't searched for, and may lie lower. Thresholds of attachment aren't checked against measurements."], "members": [{"member": "e⁻ + AlF2(NH2) → AlF2 + NH2⁻", "ωB97M-V": 4.0, "PBE0-D3(BJ)": 3.86, "r²SCAN-D4": 3.82, "B2GP-PLYP-D3(BJ)": 3.92, "CCSD(T)": 3.9}, {"member": "e⁻ + AlF(NH2)2 → AlF(NH2) + NH2⁻", "ωB97M-V": 4.02, "PBE0-D3(BJ)": 3.85, "r²SCAN-D4": 3.8, "B2GP-PLYP-D3(BJ)": 3.91, "CCSD(T)": 3.89}, {"member": "e⁻ + Al(NH2)3 → Al(NH2)2 + NH2⁻", "ωB97M-V": 4.03, "PBE0-D3(BJ)": 3.84, "r²SCAN-D4": 3.79, "B2GP-PLYP-D3(BJ)": 3.9, "CCSD(T)": 3.88}], "agreement": {"margin": 0.05, "all methods": {"on_each_member's_sign": {"agree": 3, "disagree": 0}, "on_each_pair's_order": {"agree": 0, "disagree": 0, "too_close_to_tell": 3}}, "PBE0-D3(BJ) against ωB97M-V": {"on_each_member's_sign": {"agree": 3, "disagree": 0}, "on_each_pair's_order": {"agree": 0, "disagree": 0, "too_close_to_tell": 3}, "mean_difference": -0.167, "mean_absolute_difference_as_percent_of_the_mean_size": 4.1, "mean_absolute_difference_in_changes_between_members_as_percent_of_their_mean_size": null}, "r²SCAN-D4 against ωB97M-V": {"on_each_member's_sign": {"agree": 3, "disagree": 0}, "on_each_pair's_order": {"agree": 0, "disagree": 0, "too_close_to_tell": 3}, "mean_difference": -0.213, "mean_absolute_difference_as_percent_of_the_mean_size": 5.3, "mean_absolute_difference_in_changes_between_members_as_percent_of_their_mean_size": null}, "B2GP-PLYP-D3(BJ) against ωB97M-V": {"on_each_member's_sign": {"agree": 3, "disagree": 0}, "on_each_pair's_order": {"agree": 0, "disagree": 0, "too_close_to_tell": 3}, "mean_difference": -0.107, "mean_absolute_difference_as_percent_of_the_mean_size": 2.7, "mean_absolute_difference_in_changes_between_members_as_percent_of_their_mean_size": null}, "CCSD(T) against ωB97M-V": {"on_each_member's_sign": {"agree": 3, "disagree": 0}, "on_each_pair's_order": {"agree": 0, "disagree": 0, "too_close_to_tell": 3}, "mean_difference": -0.127, "mean_absolute_difference_as_percent_of_the_mean_size": 3.2, "mean_absolute_difference_in_changes_between_members_as_percent_of_their_mean_size": null}}}, {"quantity": "the threshold at 0 K of dissociative ionisation, in eV", "methods_and_checks": ["A threshold is the least energy that an electron has to bring for the parts at rest, with no barrier or resonance calculated, and a negative one means that the step gives out energy. Single points in PySCF, in a triple-zeta basis with diffuse functions (quadruple zeta for CCSD(T)), on ωB97X-D3(BJ) structures, with a shared spin–orbit shift and, unless the value is vertical, zero-point energy. A member may never have been made. Each ion has the lowest form that any start reached. Other isomers weren't searched for, and may lie lower. The check that follows covers only the members that are marked as within it. On 16 measured thresholds of dissociative ionisation (of halomethanes, three hydrides and three carbonyls), ωB97M-V is off by a mean of 0.25 eV (2.1%), which passes the limit of 3% that was set beforehand, as do its trends."], "members": [{"member": "e⁻ + AlF2(NH2) → AlF2⁺ + NH2 + 2 e⁻", "ωB97M-V": 13.24, "PBE0-D3(BJ)": 13.2, "r²SCAN-D4": 13.15, "B2GP-PLYP-D3(BJ)": 13.23, "CCSD(T)": 13.25}, {"member": "e⁻ + AlF(NH2)2 → AlF(NH2)⁺ + NH2 + 2 e⁻", "ωB97M-V": 12.15, "PBE0-D3(BJ)": 12.09, "r²SCAN-D4": 12.07, "B2GP-PLYP-D3(BJ)": 12.14, "CCSD(T)": 12.2}, {"member": "e⁻ + Al(NH2)3 → Al(NH2)2⁺ + NH2 + 2 e⁻", "ωB97M-V": 11.17, "PBE0-D3(BJ)": 11.09, "r²SCAN-D4": 11.09, "B2GP-PLYP-D3(BJ)": 11.16, "CCSD(T)": 11.25}], "agreement": {"margin": 0.05, "all methods": {"on_each_member's_sign": {"agree": 3, "disagree": 0}, "on_each_pair's_order": {"agree": 3, "disagree": 0}}, "PBE0-D3(BJ) against ωB97M-V": {"on_each_member's_sign": {"agree": 3, "disagree": 0}, "on_each_pair's_order": {"agree": 3, "disagree": 0}, "mean_difference": -0.06, "mean_absolute_difference_as_percent_of_the_mean_size": 0.5, "mean_absolute_difference_in_changes_between_members_as_percent_of_their_mean_size": 1.9}, "r²SCAN-D4 against ωB97M-V": {"on_each_member's_sign": {"agree": 3, "disagree": 0}, "on_each_pair's_order": {"agree": 3, "disagree": 0}, "mean_difference": -0.0833, "mean_absolute_difference_as_percent_of_the_mean_size": 0.7, "mean_absolute_difference_in_changes_between_members_as_percent_of_their_mean_size": 0.5}, "B2GP-PLYP-D3(BJ) against ωB97M-V": {"on_each_member's_sign": {"agree": 3, "disagree": 0}, "on_each_pair's_order": {"agree": 3, "disagree": 0}, "mean_difference": -0.01, "mean_absolute_difference_as_percent_of_the_mean_size": 0.1, "mean_absolute_difference_in_changes_between_members_as_percent_of_their_mean_size": 0.0}, "CCSD(T) against ωB97M-V": {"on_each_member's_sign": {"agree": 3, "disagree": 0}, "on_each_pair's_order": {"agree": 3, "disagree": 0}, "mean_difference": 0.0467, "mean_absolute_difference_as_percent_of_the_mean_size": 0.4, "mean_absolute_difference_in_changes_between_members_as_percent_of_their_mean_size": 3.4}}}, {"quantity": "the threshold at 0 K of dissociative attachment, with the electron on what remains, in eV", "methods_and_checks": ["A threshold is the least energy that an electron has to bring for the parts at rest, with no barrier or resonance calculated, and a negative one means that the step gives out energy. Single points in PySCF, in a triple-zeta basis with diffuse functions (quadruple zeta for CCSD(T)), on ωB97X-D3(BJ) structures, with a shared spin–orbit shift and, unless the value is vertical, zero-point energy. A member may never have been made. Each ion has the lowest form that any start reached. Other isomers weren't searched for, and may lie lower. Thresholds of attachment aren't checked against measurements."], "members": [{"member": "e⁻ + AlF2(NH2) → AlF2⁻ + NH2", "ωB97M-V": 2.59, "PBE0-D3(BJ)": 2.51, "r²SCAN-D4": 2.57, "B2GP-PLYP-D3(BJ)": 2.68, "CCSD(T)": 2.63}, {"member": "e⁻ + AlF(NH2)2 → AlF(NH2)⁻ + NH2", "ωB97M-V": 3.15, "PBE0-D3(BJ)": 3.04, "r²SCAN-D4": 3.07, "B2GP-PLYP-D3(BJ)": 3.2, "CCSD(T)": 3.13}, {"member": "e⁻ + Al(NH2)3 → Al(NH2)2⁻ + NH2", "ωB97M-V": 3.58, "PBE0-D3(BJ)": 3.44, "r²SCAN-D4": 3.45, "B2GP-PLYP-D3(BJ)": 3.6, "CCSD(T)": 3.51}], "agreement": {"margin": 0.05, "all methods": {"on_each_member's_sign": {"agree": 3, "disagree": 0}, "on_each_pair's_order": {"agree": 3, "disagree": 0}}, "PBE0-D3(BJ) against ωB97M-V": {"on_each_member's_sign": {"agree": 3, "disagree": 0}, "on_each_pair's_order": {"agree": 3, "disagree": 0}, "mean_difference": -0.11, "mean_absolute_difference_as_percent_of_the_mean_size": 3.5, "mean_absolute_difference_in_changes_between_members_as_percent_of_their_mean_size": 6.1}, "r²SCAN-D4 against ωB97M-V": {"on_each_member's_sign": {"agree": 3, "disagree": 0}, "on_each_pair's_order": {"agree": 3, "disagree": 0}, "mean_difference": -0.0767, "mean_absolute_difference_as_percent_of_the_mean_size": 2.5, "mean_absolute_difference_in_changes_between_members_as_percent_of_their_mean_size": 11.1}, "B2GP-PLYP-D3(BJ) against ωB97M-V": {"on_each_member's_sign": {"agree": 3, "disagree": 0}, "on_each_pair's_order": {"agree": 3, "disagree": 0}, "mean_difference": 0.0533, "mean_absolute_difference_as_percent_of_the_mean_size": 1.7, "mean_absolute_difference_in_changes_between_members_as_percent_of_their_mean_size": 7.1}, "CCSD(T) against ωB97M-V": {"on_each_member's_sign": {"agree": 3, "disagree": 0}, "on_each_pair's_order": {"agree": 3, "disagree": 0}, "mean_difference": -0.0167, "mean_absolute_difference_as_percent_of_the_mean_size": 1.4, "mean_absolute_difference_in_changes_between_members_as_percent_of_their_mean_size": 11.1}}}]}